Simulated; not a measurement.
{"series": "Selective deposition: Ru(C₆H₆)(chd) [(benzene)(1,3-cyclohexadiene)ruthenium], after each inhibitor, on two surfaces. The first is bare Cu(111), and the second is methylated amorphous SiO₂ (a model of SiOCH), with 2.8 Si–CH₃ and 1.4 OH per nm²", "what_changes": "the inhibitor", "about": "These values are gathered from the members' own records, and the series may have further members that aren't given here. A pair of members is compared in the methods that have both. The methods disagree on it if two put it in opposite orders, each by more than any stated margin, and it's otherwise too close to tell if one is within that margin. Signs are counted likewise. A percentage is null where the mean size is within the margin. Agreement between methods doesn't show that they're right.", "quantities": [{"quantity": "the inhibitor's binding energy on the first clean surface less that on the second, in eV, which is negative where the first binds it more strongly", "methods_and_checks": ["Plane-wave PAW DFT, on periodic slabs. Learned potentials quenched any glass and proposed the poses and paths, and r²SCAN+rVV10 refined the lowest, so it gives the structures, bond lengths and charges. The other functionals' energies are single points on those structures, with hybrids only where the slab has a gap. A lower pose or path may exist, and only a few sorts of first reaction were searched. This method's transition states missed our check against measurements: r²SCAN+rVV10 put 18 of 19, mostly of small molecules on silicon and metals, lower against the gas than experiments do, and was off by 0.38 eV on average (76% of their mean size, or 3.7 decades in a rate at 250 °C), and rev-vdW-DF2 by 0.30 eV (59%). A second check judged r²SCAN+rVV10's mean errors by pass marks that we fixed beforehand. Its measurements are mostly of small molecules, and its desorptions mostly of weakly bound ones, near 200 K. The 55 free-energy barriers to desorption from metals were 22% off, mostly too high, which passes, but is no better than guessing one value for all (rev-vdW-DF2 was 30% off, mostly too low, and misses). Without Au and Ag r²SCAN+rVV10's error is 32%, which would miss. The 31 on bare oxides and graphite were 18% off, which passes (rev-vdW-DF2 was 29% off, and misses). The 20 prefactors of desorption were 1.5 decades off, mostly too high, which only just passes, but is no better than guessing one value for all. The 16 free-energy barriers to a first reaction on metals were 26% off, mostly too low, which misses (rev-vdW-DF2 was 26% off, mostly too low, and misses). The 14 free-energy barriers to a layer's decomposition on metals were 51% off, mostly too high, which misses, and is no better than guessing one value for all (rev-vdW-DF2 was 50% off, and misses). The worst was four times too high, in a perfect layer that left its fragments no free site, and 3 more layers gave no value. The 10 chances that a precursor reacts at a collision were 4.2 decades off, too high in 8, which misses, and is no better than guessing one value for all (rev-vdW-DF2 was 4.0 decades off, too high in 8, and misses). About half of those references are our estimates from the dose that saturates a face, whereas the calculation is for its best site. The 12 chances that H₂ or CH₄ reacts at a collision with a metal were 1.6 decades off, too high in 12, which passes (rev-vdW-DF2 was 1.0 decades off, too high in 10, and passes). The 43 full layers' densities were 27% off, which misses. On metals the outcome was right for 42 of 43 molecules that react on heating, and 18 of 27 that leave whole, which misses. Another 5 of its slowest cases hadn't ended. No rate was checked for a precursor of Mo, Ru or Hf, on a native oxide, or for any precursor on a layer. These are calculated steps on ideal slabs, and no forecast of whether or where a film grows, even where the methods agree. A rule that we built on such steps called 22 of 50 published cases of selective deposition rightly (44%), where always saying “no selectivity” gets 25."], "members": [{"member": "BuSH [butanethiol]", "r²SCAN+rVV10": -0.39, "rev-vdW-DF2": -0.16, "optB88-vdW": -0.03}, {"member": "SiMe₂(NMe₂)₂ [bis(dimethylamino)dimethylsilane]", "r²SCAN+rVV10": -0.24, "rev-vdW-DF2": 0.09, "optB88-vdW": 0.16}, {"member": "SiMe₃(NMe₂) [(dimethylamino)trimethylsilane]", "r²SCAN+rVV10": -0.09, "rev-vdW-DF2": 0.13, "optB88-vdW": 0.17}, {"member": "aniline", "r²SCAN+rVV10": -0.25, "rev-vdW-DF2": 0.04, "optB88-vdW": 0.17}], "agreement": {"margin": 0.05, "all methods": {"on_each_member's_sign": {"agree": 0, "disagree": 3, "too_close_to_tell": 1}, "on_each_pair's_order": {"agree": 3, "disagree": 0, "too_close_to_tell": 3}}, "rev-vdW-DF2 against r²SCAN+rVV10": {"on_each_member's_sign": {"agree": 1, "disagree": 2, "too_close_to_tell": 1}, "on_each_pair's_order": {"agree": 4, "disagree": 0, "too_close_to_tell": 2}, "mean_difference": 0.267, "mean_absolute_difference_as_percent_of_the_mean_size": 110.3, "mean_absolute_difference_in_changes_between_members_as_percent_of_their_mean_size": 42.9}, "optB88-vdW against r²SCAN+rVV10": {"on_each_member's_sign": {"agree": 0, "disagree": 3, "too_close_to_tell": 1}, "on_each_pair's_order": {"agree": 3, "disagree": 0, "too_close_to_tell": 3}, "mean_difference": 0.36, "mean_absolute_difference_as_percent_of_the_mean_size": 148.5, "mean_absolute_difference_in_changes_between_members_as_percent_of_their_mean_size": 57.1}}}]}